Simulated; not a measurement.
{"formula": "RbBa2US5", "space_group": "Immm", "property": "band gap", "method": {"name": "HSE06, without phonons or spin–orbit coupling", "program": "dft", "known_error": "We have no test on such magnets, and in our tests on four magnetic dioxides of actinides HSE06 missed the measured gap by 0.3 eV on average."}, "notes": ["Whether the gap is direct is judged in the zone of the magnetic cell, which is twice as large as the crystal's primitive cell and folds its bands.", "Spin–orbit coupling, which is left out, splits a partly filled f shell, and may change this gap markedly.", "The remaining notes are on the crystal's structure and ground state.", "A partly filled 5f shell has several states in r²SCAN, and a calculation can end in one that is up to 0.1 eV per atom above the lowest, with another gap and another ranking of the magnetic orders.", "The ground state's moments on uranium are the spins alone, without the orbital moments that spin–orbit coupling brings. The real moments on uranium, and their order, may be quite different, or they may vanish.", "r²SCAN puts the filled 5f levels of uranium too high and the empty ones too low, so the real gap may be much wider than r²SCAN's.", "r²SCAN+rVV10 can choose the wrong magnetic order, or give one to a crystal that really has none."], "caution": "The crystal's structure or ground state is in some doubt; see the notes after the results.", "structure": {"cell": {"a": 5.132, "b": 7.579, "c": 14.768}, "sites": [["Rb", "2a", 0, 0, 0], ["Ba", "4j", 0.5, 0, 0.2878], ["U", "2c", 0.5, 0.5, 0], ["S", "2d", 0.5, 0, 0.5], ["S", "8l", 0, 0.2325, 0.3696]], "relaxed_in": "r²SCAN+rVV10", "starting_structure": "a calculated one from the Alexandria database"}, "values": {"band_gap_eV": 2.16, "gap_type": "indirect", "least_direct_gap_eV": 2.21, "band_gap_with_spin_orbit_eV": null}, "ground_state": {"method": "r²SCAN+rVV10", "program": "dft", "energy_above_hull_meV_per_atom": 9, "band_gap_eV": 1.27, "band_gap_with_spin_orbit_eV": 0.94, "magnetic_order": "antiferromagnetic", "kind_of_order_is_decided_in_this_method": false}, "notes_on_the_results": {"notes": ["HSE06 with spin–orbit coupling isn't set up here for magnets. The change that the coupling makes in r²SCAN+rVV10 would leave a gap of 1.83 eV, but what it does to this partly filled shell there needn't hold in HSE06.", "The remaining notes are on the crystal's structure and ground state.", "The magnetic order is undecided, since the states that were compared may fill their orbitals differently.", "An earlier run with moments ended about 35 meV per atom below the ground state that is given, in a state of the electrons that the final runs didn't find again. So the crystal's energy is probably too high by about that, and the differences between its magnetic orders are in doubt."]}, "run_times": {"this_property": ["HSE06 single point with band energies, 2 runs (18 atoms, 18 k-points, bands at 6 k-points, spin-polarised): 4.8 to 6.7 min each on 32 vCPUs (Intel Xeon).", "PBEsol+U single point, 2 runs (18 atoms, 5 k-points, spin-polarised): 24 to 25 s each on 4 vCPUs (Intel Xeon).", "PBEsol+U search for the lowest filling of the orbitals (18 atoms, 5 k-points, spin-polarised, light settings): 24 s on 4 vCPUs (Intel Xeon).", "Together these used 6.2 vCPU-hours."]}}